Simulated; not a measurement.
{"formula": "Li3PbF7", "space_group": "Cm", "property": "relaxed structure and formation energy", "method": {"name": "r²SCAN", "program": "dft", "known_error": "On oxides and halides in our tests, it missed measured formation enthalpies by 0.07 eV per atom and volumes by 1% on average. Its competing phases and elements may have used any of our builds. Put on one zero, their energies agreed within 0.13 meV per atom in nine of ten, but about one magnetic run in fifty ended in another state."}, "notes": ["A learned potential took the relaxation's first steps, and DFT finished it. No distortion of lower symmetry was looked for, except any that an order of spins or orbitals brings, so the crystal may be unstable against one.", "The values with spin–orbit coupling rest on a further run, with no atom moved. All the others leave it out. In our tests on four compounds of Pb, formation energies lay 0.12 eV per atom below measured enthalpies on average without the coupling, and 0.03 below with it.", "The hull is built from a list of measured and predicted phases of these elements, in the same method. Most of those were relaxed by a learned potential and then loosely by DFT, which in a few left the potential's cell as it was.", "Without spin–orbit coupling, which lowers free atoms of Tl, Pb, Bi and Po, the cohesive energy is too high.", "A label such as Li1 counts that element's sites, in the structure's order.", "The formation energy is relative to bcc Li, fcc Pb and F₂ molecules.", "Our list of phases has no other structure of this formula, so none was compared.", "The gap of a halide in r²SCAN is typically 25 to 35% too narrow, by our tests."], "values": {"formation_energy_eV_per_atom": -2.662, "energy_above_hull_meV_per_atom": 71, "cohesive_energy_eV_per_atom": 3.91, "band_gap_eV": 3.47, "gap_is_direct": false, "least_direct_gap_eV": 3.68, "density_g_per_cm3": 4.78, "volume_Å3_per_atom": 11.4, "magnetic_order": "none", "formation_energy_with_spin_orbit_eV_per_atom": -2.635, "band_gap_with_spin_orbit_eV": 3.5, "least_direct_gap_with_spin_orbit_eV": 3.71, "dimensions_of_bonding": 3, "is_polar": true, "nearest_neighbours_Å": {"Li–F": 1.88, "Pb–F": 2.07}, "neighbours": {"Li1": "5 F (1 at 1.88, 2 at 1.92 and 2 at 2.00 Å)", "Li2": "6 F at 2.03 to 2.21 Å", "Pb": "7 F at 2.07 to 2.20 Å", "F1": "3 Li (1 at 1.92 and 2 at 2.03 Å) and 1 Pb at 2.20 Å", "F2": "1 Li at 1.92 Å and 1 Pb at 2.07 Å", "F3": "3 Li (1 at 1.88 and 2 at 2.21 Å) and 1 Pb at 2.10 Å", "F4": "2 Li at 2.04 and 2.14 Å and 1 Pb at 2.12 Å", "F5": "3 Li (1 at 2.00, 1 at 2.09 and 1 at 2.10 Å) and 1 Pb at 2.16 Å"}, "shortest_distances_of_other_pairs_Å": {"Li–Li": 2.9, "Li–Pb": 3.07}, "lowest_mixture_of_other_formulas": [{"formula": "Li2PbF6", "space_group": "P-31m", "share_of_atoms": 0.818, "formation_energy_eV_per_atom": -2.636, "structure_is_by_analogy": true}, {"formula": "LiF", "space_group": "Fm-3m", "share_of_atoms": 0.182, "formation_energy_eV_per_atom": -3.171, "structure_is_from": "the Materials Project"}], "energy_above_that_mixture_meV_per_atom": 71}, "structure": {"cell": {"a": 6.438, "b": 7.868, "c": 5.599, "beta": 117.85}, "sites": [["Li", "2a", 0, 0, 0], ["Li", "4b", 0.0919, 0.248, 0.679], ["Pb", "2a", 0.5196, 0, 0.1324], ["F", "2a", 0.164, 0, 0.7887], ["F", "2a", 0.303, 0, 0.3125], ["F", "2a", 0.6743, 0, 0.8752], ["F", "4b", 0.2358, 0.3318, 0.4449], ["F", "4b", 0.4513, 0.2486, 0.9498]], "relaxed_in": "r²SCAN", "before_relaxation": {"source": "a calculated one from the Alexandria database", "space_group": "Cm", "cell": {"a": 6.651, "b": 7.987, "c": 5.748, "beta": 118.74}, "sites": [["Li", "2a", 0, 0, 0], ["Li", "4b", 0.0861, 0.2504, 0.6747], ["Pb", "2a", 0.5146, 0, 0.1267], ["F", "2a", 0.1583, 0, 0.7854], ["F", "2a", 0.3052, 0, 0.3086], ["F", "2a", 0.678, 0, 0.8854], ["F", "4b", 0.2257, 0.3303, 0.4392], ["F", "4b", 0.4464, 0.247, 0.9385]]}}, "notes_on_the_results": {"notes": ["Through its 5 F, Li1 shares edges with 4 Li and 1 Pb, and corners with 3 Pb. Through its 6 F, Li2 shares edges with 4 Li and 2 Pb, and corners with 2 Li (Li–F–Li 128 to 147°) and 2 Pb. Through its 7 F, Pb shares edges with 5 Li, and corners with 7 Li.", "No moments survive from a start with parallel spins.", "The band gap is indirect, from the zone-boundary point k = (0, 0, 0.5) to Γ. The least direct gap lies at Γ. Here k is in the reciprocal axes of the conventional cell."]}, "run_times": {"relaxation_and_ground_state": ["The learned potential PET-MAD, first guess at the structure, which DFT may not use (11 atoms): 10 s on 4 vCPUs (Intel Xeon).", "r²SCAN single point, 3 runs (11 atoms): from 7 s (45 k-points) to 20 s (336 k-points) on 4 vCPUs (Intel Xeon), summing to 41 s.", "r²SCAN relaxation (11 atoms, 80 k-points, 6 steps): 16 s on 4 vCPUs (Intel Xeon).", "r²SCAN single point with band energies (11 atoms, 80 k-points, bands at 163 k-points): 7 s on 16 vCPUs (Intel Xeon).", "r²SCAN single point with band energies, 2 runs (11 atoms, 80 k-points): 10 s (bands at 25 k-points) and 11 s (bands at 15 k-points) on 4 vCPUs (Intel Xeon).", "r²SCAN+SOC single point with band energies (11 atoms, 45 k-points, bands at 12 k-points): 12 s on 16 vCPUs (Intel Xeon).", "Together these used 11 vCPU-minutes."]}}